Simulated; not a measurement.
{"formula": "MgTi11O20", "space_group": "Cm", "property": "surface energy and band edges", "of": {"face": "(0 1 0)", "terminations": ["half a plane of MgTiO2, with 2 O at 1.33 Å beneath it as cut", "half a plane of MgTiO2, with 2 O at 1.33 Å beneath it as cut"]}, "method": {"name": "r²SCAN+U (U = 1.4 eV on Ti) on a slab", "program": "dft"}, "notes": ["The cut leaves half of one plane on each side, and a face that ends in a whole plane can have very different values.", "The cut breaks 10.6 Ti–O (1.89 to 2.15 Å) and 5.3 Mg–O (2.00 to 2.16 Å) bonds per nm², for the two new faces together.", "The slab's two sides end in the same planes, but their atoms may lie differently, so its energy and stress are their means, and any pair of numbers has one for each.", "In the slab, the orbitals that have a U started from the crystal's own filling. The free atoms were slightly shaken. The outer ions' other fillings weren't searched, and one may lie lower.", "The slab is bare and stoichiometric. A learned potential (PET-OMat) chose its cut and starting positions, from which r²SCAN+U relaxed it.", "The remaining notes are on the crystal's structure and ground state.", "r²SCAN+U can choose the wrong magnetic order, or give one to a crystal that really has none.", "A U can give moments to a compound with one d electron that really has none, as it does the metal SrVO₃, and VO₂, whose ions really pair."], "caution": "Some of these results are doubtful; see the notes after them.", "structure": {"cell": {"a": 7.582, "b": 19.996, "c": 5.304, "beta": 110.71}, "sites": [["Mg", "2a", -0.0064, 0, -0.0109], ["Ti", "2a", 0.4933, 0, 0.0038], ["Ti", "4b", 0.3029, 0.2499, 0.2266], ["Ti", "4b", 0.3251, 0.0942, 0.3398], ["Ti", "4b", 0.3325, 0.4069, 0.3457], ["Ti", "4b", 0.4681, 0.1563, 0.8864], ["Ti", "4b", 0.4669, 0.3443, 0.8829], ["O", "2a", 0.2902, 0, 0.1319], ["O", "2a", 0.7708, 0, 0.1489], ["O", "4b", 0.0137, 0.2503, 0.069], ["O", "4b", 0.0571, 0.4096, 0.2387], ["O", "4b", 0.0503, 0.0899, 0.2307], ["O", "4b", 0.2385, 0.3399, 0.9951], ["O", "4b", 0.251, 0.1605, 0.9911], ["O", "4b", 0.3733, 0.3185, 0.5096], ["O", "4b", 0.3808, 0.1845, 0.5324], ["O", "4b", 0.4189, 0.4328, 0.6901], ["O", "4b", 0.4301, 0.0656, 0.7288]], "relaxed_in": "r²SCAN+U (U = 1.4 eV on Ti)", "starting_structure": "a calculated one from the Materials Project", "slab": {"atoms": 128, "thickness_A": 20.0, "surface_cell": {"a": 7.58, "b": 10.64, "gamma": 111.1}}}, "values": {"mean_surface_energy_J_per_m2": null, "ionisation_energy_eV": null, "electron_affinity_eV": null}, "ground_state": {"method": "r²SCAN+U", "program": "dft", "energy_above_hull_meV_per_atom": 0, "magnetic_order": "antiferromagnetic"}, "notes_on_the_results": {"notes": ["Those differ slightly, which adds to the error of any difference between the runs, and can by itself fail a check.", "The slab, or the cell that it's set against, may not have kept the crystal's state of spins and orbitals. So its figures are unreliable, and none is given as a value.", "The remaining notes are on the crystal's structure and ground state.", "An estimate puts this formula's other structure higher. It rests on a stored DFT result in the DFT code's r²SCAN+U+rVV10, shifted by a fit to the scale of the DFT code's r²SCAN+U. Only the shift depends on a structure that a learned potential relaxed."], "on_the_method": {"known_error": "None applies, since it gives no value."}}, "run_times": {"this_property": ["The learned potential PET-OMat, first guess at the structure, which DFT may not use (64 atoms): 11 s on 4 vCPUs (Intel Xeon).", "The learned potential PET-OMat, screening and relaxations of candidate slabs, 6 runs: from 8 s (at most 96 atoms) to 13 min (at most 200 atoms, 13 faces) on 16 vCPUs (AMD EPYC), summing to 18 min.", "r²SCAN+U single point, 10 runs (spin-polarised): from 60 s (64 atoms, 48 k-points) to 38 min (192 atoms, 8 k-points, cell with vacuum) on 16 vCPUs (AMD EPYC), summing to 1.9 h.", "r²SCAN+U single point, 3 runs (spin-polarised, cell with vacuum): from 34 min (192 atoms, 8 k-points) to 89 min (192 atoms, 32 k-points) on 32 vCPUs, summing to 3.0 h.", "r²SCAN+U single point, out of memory, 2 runs (spin-polarised, cell with vacuum): 13 s (320 atoms, 16 k-points) and 29 s (192 atoms, 32 k-points) on 32 vCPUs (AMD EPYC).", "r²SCAN+U relaxation in a fixed cell, with its SCF unconverged (128 atoms, 9 k-points, spin-polarised, cell with vacuum): 56 min on 32 vCPUs (AMD EPYC).", "r²SCAN+U relaxation in a fixed cell, out of memory (128 atoms, 9 k-points, spin-polarised, cell with vacuum): 29 s on 32 vCPUs (AMD EPYC).", "r²SCAN+U relaxation in a fixed cell (128 atoms, 9 k-points, spin-polarised, cell with vacuum, 14 steps): 3.4 h on 32 vCPUs (AMD EPYC).", "r²SCAN+U relaxation in a fixed cell, 2 runs (spin-polarised): 6.2 min (64 atoms, 48 k-points, 7 steps) and 50 min (128 atoms, 9 k-points, cell with vacuum, 10 steps) on 16 vCPUs (AMD EPYC).", "r²SCAN+U relaxation in a fixed cell (192 atoms, 9 k-points, spin-polarised, cell with vacuum, 12 steps): 19 min on 32 vCPUs (AMD EPYC).", "r²SCAN+U single point with band energies, 3 runs (spin-polarised): from 30 s (64 atoms, 12 k-points, bands at 1 k-point) to 22 min (192 atoms, 12 k-points, bands at 17 k-points, cell with vacuum) on 16 vCPUs (AMD EPYC), summing to 23 min.", "HSE06 single point with band energies (64 atoms, 10 k-points, bands at 2 k-points, spin-polarised): 2.8 min on 32 vCPUs (AMD EPYC).", "HSE06 single point, with its SCF unconverged (128 atoms, 6 k-points, spin-polarised, cell with vacuum): 26 min on 32 vCPUs (AMD EPYC).", "HSE06 single point (128 atoms, 6 k-points, spin-polarised, cell with vacuum): 12 h on 32 vCPUs (Intel Xeon).", "Together these used 686 vCPU-hours.", "These runs were for 5 cuts of its faces together."]}}